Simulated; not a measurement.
{"film": "amorphous InGaZnO₄", "defect": "an added water molecule", "series": "Water molecules in amorphous InGaZnO₄, from site to site", "method": "Plane-wave PAW DFT in our DFT code, at the one k-point (¼, ¼, ¼) and at the film's own fixed lattice. r²SCAN found the structures, with the middle of a smooth cutoff at 330 eV in the searches and then at 540 eV. HSE06, DD-PBE0 and HISS are single points at those structures, at 510 eV. DD-PBE0 has 1/ε∞ = 0.276 of exact exchange, by the film's calculated ε∞, and HISS is a double range-separated hybrid. An even number of electrons was relaxed without spin, and then tested for a lower magnetic state in r²SCAN, but not in the hybrids. \"HSE06, relaxed\" is no single point, but has each structure converged again in HSE06. At each charge DFT relaxed starting structures about the site. Where a first round of those gave a form of the wanted sort, with an even number of electrons, a learned potential proposed more. The lowest form of that sort was taken, which needn't be the lowest in the cell. Where hops were searched, it then settled, step by step, into any lower minimum that it reaches with its charge kept, either over less than 0.2 eV or, if that minimum is no hop away, by a way no higher than its lowest hop. The film wasn't annealed about it. Only the neutral molecule was searched, whole or split into two hydroxyls. For those, each H in turn was also tried on every O within 6 Å of the chosen one, so they needn't be neighbours. The first starts lay within about 3.5 Å of the chosen O, and were followed wherever they relaxed to. No dispersion correction was added, which would lower a molecule's energy in the film. Its turning and rattling are treated as harmonic vibrations, which is crude in a wide void. A formation energy counts from the free molecule at rest. The edges are from a 2×2×2 mesh through Γ. Electrons that spread over more than a quarter of the atoms are the band's, and give no value. Atoms' charges and spins, lengths and harmonic wavenumbers are r²SCAN's, the last with all but the defect's own atoms held. A free energy adds the ideal gases, those atoms' modes and an O₂'s spin states, less the chosen O's three modes for each O of the film that those atoms include or replace, and no other change in the film's vibrations or edges. To see whether the glass itself had relaxed, each of r²SCAN's forms was undone and relaxed, which can miss a gain. A form one hop away wasn't, and may include one. It's the end of a hop that was recorded, and others may end lower. In, Ga and Zn count as bonded to O, F or N within 2.65, 2.35 and 2.5 Å, and to Cl within 0.35 more. Two anions are bonded within 2.1 Å, or 2.3 with Cl. A metal's count of O leaves out an added O₂. Its bond to O is broken or made if it passes that length by 0.15 Å on both sides. Coordinates are in Å from the middle of the defect's anions, or from the O that has most of a lone hole, as are a form's distances to the chosen site and to other forms. The film's change leaves out any atom that is added or taken out, with its bonds.", "film's_making": "The film is modelled by 8 cubic, periodic and stoichiometric cells of 168 atoms, with no surface and no hydrogen of their own. A learned potential cooled each from a melt, at 10 K/ps from 1,900 to 700 K, at no pressure. r²SCAN relaxed the cells to zero pressure, though a cube keeps a shear stress of about 1 GPa, and aged them: it put a vacancy (neutral, and +2) or a proton at each O, or a hydride beside each metal atom, relaxed, undid that and relaxed again, and kept any form that was over 0.04 eV lower with no O–O or metal–metal bond. A wider search can still find lower ones. A sputtered or ALD film isn't made so, and its structure may differ.", "known_errors": "At 30 sites of ten such defects in three compositions, r²SCAN's search was repeated with up to twice the starts and other random shakes. Of their 55 forms, 51 kept their energy within 0.05 eV. The other four differed by 0.3 to 0.5 eV (20 to 35% of r²SCAN's mean gap), two each way, so a search can miss a lower form. In cells four times as large, relaxed again in r²SCAN at the lower cutoff and with no new search, 55 formation energies moved by 0.13 eV, and 39 levels by 0.12 (root mean squares; both about 9% of that gap). Those of charged added O, of two holes and of two trapped electrons moved by up to 0.5. At the same structures, 16 r²SCAN levels differed in VASP by 0.04 eV, and 47 formation energies by 0.08 (root mean squares; 3 and 6% of that gap).", "lab_check": "No energy or level of this defect in an amorphous film was compared with a measurement, so those and their trends with composition are unchecked. In crystals, the enthalpies of making Zn(OH)₂, GaOOH and In(OH)₃ from their metals' oxides and water vapour were compared with measured ones, at 298 K and with r²SCAN's harmonic modes. HSE06's were 20% off (0.14 eV for each H₂O; a root mean square), within our bar of 0.2 eV, DD-PBE0's 19%, HISS's 18% and r²SCAN's 6%. HSE06's changes between metals were off by 97% of the measured changes (0.2 eV), which misses our bar of 50%, mostly as it binds GaOOH's water too weakly. The other hybrids' were about as far off, and r²SCAN's by 25%.", "cell": {"atoms": "In24 Ga24 Zn24 O96", "side_Å": 12.96, "film's_density_g/cm³": 5.84}, "site": "cell 4, site 75, an O that was chosen beside its cell's widest void", "cell's_gap_eV": {"r²SCAN": 1.54, "HSE06": 2.65, "DD-PBE0": 3.6, "HISS": 3.55, "HSE06, relaxed": 2.73}, "charges": [{"charge": "0", "starting_structures": "165", "it_is": "two hydroxyls", "its_anions": [{"atom": "O", "its_metals_(and_how_many_O_each_has)": "Zn at 2.03 Å (4 O), Zn at 2.20 Å (5 O), In at 2.29 Å (6 O)", "Bader_charge_e": -1.27}, {"atom": "O", "its_metals_(and_how_many_O_each_has)": "In at 2.18 Å (5 O), In at 2.19 Å (6 O)", "Bader_charge_e": -1.28}], "hydrogen": [{"nearest_O_Å": 0.976, "next_O_Å": 2.02, "between_those_O_Å": 2.95, "nearest_O's_metals": "In at 2.18 Å (5 O), In at 2.19 Å (6 O)", "other_H_Å": 4.428, "Bader_charge_e": 0.6}, {"nearest_O_Å": 0.989, "next_O_Å": 1.87, "between_those_O_Å": 2.85, "nearest_O's_metals": "Zn at 2.03 Å (4 O), Zn at 2.20 Å (5 O), In at 2.29 Å (6 O)", "other_H_Å": 4.428, "Bader_charge_e": 0.61}], "from_the_chosen_site_Å": 3.06, "film's_change": {"furthest_move": "In by 1.05 Å", "move_over_0.5_Å": "1 In", "bonds_broken": "1 In–O", "bonds_made": "1 In–O"}, "its_own_atoms'_wavenumbers_cm⁻¹": [3542, 3291, 1081, 1022, 947, 629, 428, 410, 326, 291, 244, 237], "formation_energy_eV": {"r²SCAN": -1.47, "HSE06": -1.17, "DD-PBE0": -1.2, "HISS": -1.31, "HSE06, relaxed": -1.17}, "to_add_for_a_free_energy_eV": {"against": "0.01 bar of H₂O", "100 °C": 0.84}, "lowest_form_of_the_other_sort": {"it_is": "a whole molecule", "its_anions": [{"atom": "O", "its_metals_(and_how_many_O_each_has)": "In at 2.23 Å (5 O)", "Bader_charge_e": -1.29}], "hydrogen": [{"nearest_O_Å": 0.992, "next_O_Å": 1.73, "between_those_O_Å": 2.65, "nearest_O's_metals": "In at 2.23 Å (5 O)", "other_H_Å": 1.578, "Bader_charge_e": 0.63}, {"nearest_O_Å": 1.007, "next_O_Å": 1.58, "between_those_O_Å": 2.59, "nearest_O's_metals": "In at 2.23 Å (5 O)", "other_H_Å": 1.578, "Bader_charge_e": 0.64}], "from_the_chosen_site_Å": 2.73, "film's_change": {"furthest_move": "O by 0.37 Å"}, "its_own_atoms'_wavenumbers_cm⁻¹": [3204, 2886, 1676, 944, 773, 724, 365, 264, 214], "formation_energy_eV": {"r²SCAN": -1.08, "HSE06": -0.8, "DD-PBE0": -0.82, "HISS": -0.92, "HSE06, relaxed": -0.79}, "to_add_for_a_free_energy_eV": {"against": "0.01 bar of H₂O", "100 °C": 0.84}}}], "two_hydroxyls_over_the_whole_molecule_eV": {"r²SCAN": -0.4, "HSE06": -0.37, "DD-PBE0": -0.38, "HISS": -0.39, "HSE06, relaxed": -0.37}, "note_on_the_runs": "A run of rough relaxations has up to four, with the time of all and the steps of the longest.", "run_times": ["rough r²SCAN relaxations of a search, in our DFT code, 45 runs (168 to 171 atoms): 55 to 2,434 s each on 4 vCPUs (AMD EPYC, Intel Xeon).", "relaxations with a learned potential, and not DFT (171 atoms): 7 s on one shared H100.", "r²SCAN relaxation and single point, in our DFT code, 2 runs (171 atoms): 152 to 502 s each on 8 vCPUs (AMD EPYC, Intel Xeon).", "single points in HSE06, DD-PBE0, HISS, with the search for lower states, in our DFT code, 2 runs (171 atoms): 45 to 47 s each on one H100.", "HSE06 relaxation and single point, in our DFT code, 2 runs (171 atoms): 26 to 31 s each on one H100.", "r²SCAN force constants by finite differences, in our DFT code, 3 runs (168 to 171 atoms): 184 to 717 s each on 8 vCPUs (AMD EPYC).", "the molecule H₂O in each method, with its modes, in our DFT code (3 atoms): 145 s on 8 vCPUs (AMD EPYC).", "r²SCAN relaxation and single point, in our DFT code (168 atoms): 13 s on one H200.", "single points in HSE06, DD-PBE0, HISS, with the search for lower states, in our DFT code (168 atoms): 51 s on one H200.", "HSE06 relaxation and single point, in our DFT code (168 atoms): 25 s on one H200.", "single points in r²SCAN, HSE06, DD-PBE0, HISS, with the search for lower states, in our DFT code (168 atoms): 118 s on one H200.", "single points in HSE06, with the search for lower states, in our DFT code (168 atoms): 38 s on one H200."]}